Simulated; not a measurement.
{"material": "amorphous Nb₂Sr₂O₇ on Si", "family": "amorphous insulators on silicon, germanium and other cubic channels", "design": {"channel": "Si", "host": "Sr", "guest": "Nb", "share": 0.5, "nitrogen": 0}, "what": "one cell of amorphous Nb₂Sr₂O₇", "formula": "Nb18Sr18O63", "method": "Quenched from the melt with the learned potential PET-MAD, which also gave the vibrations, and relaxed with its cell in r²SCAN (our DFT code). The gap with vibrations is from one snapshot, so its difference from the gap at rest is noisy. A gap is at Γ. It passes over one filled level for every 20 anions, and up to as many empty ones that are spread over fewer than ten atoms. Our DFT code is version 0.2.0, and VASP is version 6.6.1, in our patched build r10. PET-MAD gives forces in two ways, as the gradient of its energy and by a quicker direct prediction, which needn't agree with it. This cell was quenched with the gradient, and the glasses in the method's own check against measurements with the direct forces. The optical permittivity is from r²SCAN in VASP.", "check_against_measurements": {"summary": "This method failed its check, against internal photoemission from one group on 12 channels and photoemission from seven groups on silicon. Between channels, a change in the insulator's conduction edge over the channel's valence edge was 0.68 eV off (root mean square), where 0.5 was allowed and predicting no change gives 0.70. A change of insulator was 0.69 eV off for electrons, against 0.64, and 0.87 for holes, against 0.92. Without silica, both were about twice as far off as predicting no change. Against internal photoemission, the conduction edges of insulators other than silica lay 0.5 eV too low on silicon, on average, and 0.5 eV too high on germanium. Barriers for holes were 0.7 eV too high on average, and Al₂O₃'s and HfO₂'s on silicon 0.9 to 2.3 eV too high. Nine of the alloy channels weren't compared, SiGe among them. The channel's gap, which the barrier for electrons subtracts, is unchecked, as are the density, the permittivity and the bonds.", "properties": {}}, "caveats": ["By our own rule, a cell is partly crystallised if its cations' strongest Bragg peak is over half a perfect crystal's. Glassy ones have 0.15 to 0.4 of it, and some lie between.", "The hybrid's gaps of these glasses can miss those of real films by about 2 eV either way. Silica's is 9.9 eV against a measured 8.9 (Afanas'ev and Stesmans, 2000)."], "quench_ps": 13.8, "partly_crystallised": false, "density_g_cm3": 4.357, "optical_permittivity_zz": 3.402, "gap_ev": {"r2scan": 4.406, "hse06": 5.49, "dielectric_dependent_pbe0": 6.667, "dielectric_dependent_pbe0_with_vibrations": 5.93}, "cations": {"Nb": {"anions_around": 4.944, "median_bond_angstrom": 1.891}, "Sr": {"anions_around": 6.889, "median_bond_angstrom": 2.578}}, "largest_force_left_ev_angstrom": 0.048, "structure_from_learned_potential": {"lattice_angstrom": [[11.99, 0.0, 0.0], [0.0, 11.99, 0.0], [0.0, 0.0, 11.99]], "sites_fractional": [["O", 0.0697, 0.5404, 0.133], ["Sr", 0.6832, 0.178, 0.1485], ["O", 0.9136, 0.2136, 0.5104], ["O", 0.2903, 0.6353, 0.667], ["Sr", 0.2116, 0.3518, 0.3932], ["Sr", 0.0803, 0.6398, 0.5361], ["O", 0.1847, 0.1491, 0.8654], ["Sr", 0.8646, 0.4044, 0.4123], ["O", 0.4694, 0.1686, 0.2076], ["O", 0.6912, 0.8284, 0.6108], ["Nb", 0.4332, 0.691, 0.6445], ["O", 0.119, 0.0936, 0.5755], ["O", 0.9632, 0.49, 0.7947], ["O", 0.4184, 0.1077, 0.4551], ["O", 0.0829, 0.1375, 0.1253], ["Nb", 0.4729, 0.1643, 0.6014], ["Nb", 0.3171, 0.6633, 0.3843], ["Nb", 0.9515, 0.397, 0.679], ["O", 0.5857, 0.205, 0.7311], ["Nb", 0.4698, 0.0556, 0.3095], ["O", 0.3085, 0.6887, 0.2258], ["O", 0.8636, 0.0972, 0.2523], ["Sr", 0.6238, 0.4167, 0.6711], ["Nb", 0.5786, 0.3637, 0.3894], ["O", 0.6744, 0.7424, 0.0238], ["O", 0.4326, 0.0346, 0.6827], ["O", 0.0247, 0.7811, 0.2229], ["O", 0.4368, 0.3871, 0.3438], ["O", 0.2351, 0.775, 0.4448], ["Sr", 0.007, 0.2082, 0.9376], ["Sr", 0.2981, 0.1785, 0.0935], ["O", 0.3195, 0.3641, 0.0023], ["Nb", 0.3985, 0.6568, 0.088], ["O", 0.8554, 0.8978, 0.4501], ["O", 0.1074, 0.8338, 0.9505], ["O", 0.4537, 0.8399, 0.5726], ["O", 0.2671, 0.5853, 0.029], ["O", 0.6157, 0.0495, 0.5653], ["O", 0.3619, 0.9613, 0.2581], ["Sr", 0.2476, 0.7118, 0.855], ["Sr", 0.8474, 0.8927, 0.2336], ["Nb", 0.9862, 0.631, 0.2253], ["Nb", 0.5729, 0.9248, 0.643], ["O", 0.4207, 0.1555, 0.9149], ["O", 0.2273, 0.546, 0.4155], ["O", 0.2068, 0.3489, 0.1928], ["Sr", 0.7882, 0.0191, 0.831], ["O", 0.6941, 0.2853, 0.3167], ["Nb", 0.6789, 0.6595, 0.1475], ["Sr", 0.6862, 0.7169, 0.8112], ["O", 0.8145, 0.4116, 0.615], ["O", 0.444, 0.7613, 0.7828], ["O", 0.4847, 0.5792, 0.9725], ["O", 0.7005, 0.5052, 0.8585], ["O", 0.2465, 0.9146, 0.7824], ["O", 0.4484, 0.652, 0.4663], ["O", 0.9778, 0.5745, 0.3665], ["Sr", 0.8992, 0.49, 0.9935], ["Nb", 0.9691, 0.204, 0.2056], ["O", 0.6565, 0.1132, 0.9477], ["O", 0.8456, 0.6089, 0.1634], ["O", 0.8882, 0.2782, 0.094], ["Nb", 0.9801, 0.1324, 0.6187], ["O", 0.3767, 0.7903, 0.0235], ["O", 0.6588, 0.4876, 0.435], ["O", 0.6755, 0.5035, 0.0894], ["O", 0.5726, 0.2795, 0.5227], ["Nb", 0.8898, 0.8386, 0.591], ["Sr", 0.2945, 0.3101, 0.8148], ["O", 0.0427, 0.8365, 0.6006], ["O", 0.3624, 0.2616, 0.6316], ["O", 0.9236, 0.683, 0.9511], ["O", 0.8738, 0.0217, 0.6404], ["O", 0.6189, 0.0154, 0.2989], ["Sr", 0.2493, 0.9378, 0.5767], ["O", 0.9713, 0.2435, 0.7388], ["Nb", 0.5562, 0.2158, 0.8868], ["O", 0.5643, 0.6091, 0.6602], ["Sr", 0.4359, 0.9439, 0.8937], ["O", 0.8689, 0.6893, 0.5663], ["O", 0.7125, 0.7459, 0.2718], ["O", 0.5224, 0.6414, 0.1883], ["O", 0.8623, 0.9086, 0.018], ["O", 0.6125, 0.9269, 0.7937], ["Sr", 0.6714, 0.6869, 0.4639], ["Nb", 0.1638, 0.9949, 0.8856], ["Sr", 0.763, 0.0884, 0.4377], ["Nb", 0.1992, 0.4357, 0.0669], ["O", 0.5063, 0.3767, 0.8424], ["Nb", 0.9475, 0.8277, 0.9208], ["O", 0.014, 0.298, 0.3178], ["O", 0.6085, 0.3122, 0.0123], ["O", 0.0957, 0.3853, 0.964], ["O", 0.0038, 0.01, 0.8654], ["O", 0.8649, 0.8331, 0.7798], ["Nb", 0.5918, 0.4636, 0.9574], ["O", 0.2564, 0.9929, 0.0117], ["Sr", 0.2084, 0.863, 0.1581], ["O", 0.0533, 0.4314, 0.5695]]}, "structure_after_r2scan": {"lattice_angstrom": [[11.42, 0.421, -0.391], [0.421, 11.985, 0.411], [-0.391, 0.411, 11.899]], "sites_fractional": [["O", 0.065, 0.5427, 0.1266], ["Sr", 0.7032, 0.1462, 0.1428], ["O", 0.9046, 0.2391, 0.4927], ["O", 0.3082, 0.6486, 0.6599], ["Sr", 0.2379, 0.3771, 0.3503], ["Sr", 0.1365, 0.6414, 0.5243], ["O", 0.1368, 0.1631, 0.8485], ["Sr", 0.8719, 0.4021, 0.3666], ["O", 0.4679, 0.0937, 0.1803], ["O", 0.6936, 0.8006, 0.6311], ["Nb", 0.4524, 0.6954, 0.6284], ["O", 0.1441, 0.1653, 0.5968], ["O", 0.8591, 0.5299, 0.7949], ["O", 0.4486, 0.1002, 0.4317], ["O", 0.1202, 0.1098, 0.1556], ["Nb", 0.4845, 0.167, 0.5792], ["Nb", 0.3505, 0.7042, 0.3522], ["Nb", 0.9329, 0.4828, 0.6761], ["O", 0.5875, 0.2017, 0.72], ["Nb", 0.4907, 0.0072, 0.31], ["O", 0.2612, 0.7129, 0.1946], ["O", 0.9053, 0.0683, 0.2818], ["Sr", 0.6528, 0.4017, 0.6876], ["Nb", 0.5892, 0.3545, 0.3606], ["O", 0.6573, 0.6816, 0.0614], ["O", 0.4285, 0.0465, 0.6655], ["O", 0.0153, 0.7656, 0.2501], ["O", 0.4431, 0.3543, 0.2976], ["O", 0.2438, 0.7932, 0.4209], ["Sr", 0.9431, 0.2304, 0.9238], ["Sr", 0.3095, 0.1892, 0.06], ["O", 0.2692, 0.366, 0.9282], ["Nb", 0.3525, 0.6569, 0.0792], ["O", 0.8671, 0.8776, 0.4887], ["O", 0.093, 0.8442, 0.9704], ["O", 0.4452, 0.8589, 0.5642], ["O", 0.226, 0.5963, 0.9922], ["O", 0.6418, 0.0361, 0.5872], ["O", 0.4025, 0.8854, 0.2892], ["Sr", 0.2091, 0.7296, 0.8216], ["Sr", 0.8288, 0.8723, 0.2637], ["Nb", 0.0023, 0.6137, 0.2414], ["Nb", 0.5752, 0.9108, 0.6557], ["O", 0.4303, 0.1383, 0.8992], ["O", 0.2896, 0.5717, 0.3908], ["O", 0.2193, 0.3536, 0.1482], ["Sr", 0.7714, 0.0531, 0.7764], ["O", 0.7017, 0.2559, 0.3077], ["Nb", 0.648, 0.6211, 0.2019], ["Sr", 0.6928, 0.6927, 0.8365], ["O", 0.8201, 0.4669, 0.5589], ["O", 0.4852, 0.7753, 0.7592], ["O", 0.4457, 0.5333, 0.021], ["O", 0.6804, 0.4859, 0.9089], ["O", 0.2236, 0.9351, 0.7826], ["O", 0.4818, 0.6823, 0.4631], ["O", 0.0447, 0.5301, 0.3762], ["Sr", 0.8639, 0.5076, 0.0223], ["Nb", 0.9969, 0.1793, 0.2227], ["O", 0.7156, 0.1735, 0.9237], ["O", 0.8467, 0.5753, 0.2195], ["O", 0.8895, 0.2569, 0.1153], ["Nb", 0.9887, 0.1901, 0.6216], ["O", 0.3656, 0.7726, 0.9812], ["O", 0.6543, 0.496, 0.3579], ["O", 0.6624, 0.4591, 0.138], ["O", 0.5931, 0.2904, 0.5112], ["Nb", 0.9155, 0.8139, 0.6289], ["Sr", 0.2408, 0.3091, 0.7389], ["O", 0.0771, 0.8138, 0.6385], ["O", 0.3659, 0.2739, 0.5789], ["O", 0.8877, 0.706, 0.9679], ["O", 0.9226, 0.0556, 0.6412], ["O", 0.6536, 0.9885, 0.3118], ["Sr", 0.2457, 0.9633, 0.5776], ["O", 0.9362, 0.3086, 0.7188], ["Nb", 0.5553, 0.2217, 0.8771], ["O", 0.5808, 0.5911, 0.6625], ["Sr", 0.4287, 0.9386, 0.8863], ["O", 0.9172, 0.6587, 0.6084], ["O", 0.6961, 0.7253, 0.2977], ["O", 0.4762, 0.6433, 0.2137], ["O", 0.8459, 0.9187, 0.0569], ["O", 0.6209, 0.9308, 0.8076], ["Sr", 0.7032, 0.6505, 0.4932], ["Nb", 0.139, 0.0103, 0.8881], ["Sr", 0.7836, 0.0842, 0.4504], ["Nb", 0.1725, 0.4412, 0.0193], ["O", 0.51, 0.3726, 0.8385], ["Nb", 0.9266, 0.8505, 0.9498], ["O", 0.0496, 0.28, 0.3198], ["O", 0.5545, 0.2792, 0.0385], ["O", 0.031, 0.4025, 0.956], ["O", 0.9678, 0.0251, 0.8934], ["O", 0.8743, 0.8517, 0.7826], ["Nb", 0.5731, 0.4349, 0.0041], ["O", 0.2516, 0.0, 0.0068], ["Sr", 0.1706, 0.9005, 0.1748], ["O", 0.0958, 0.4776, 0.6624]]}, "run_times": ["r²SCAN and HSE06 on the channel's crystal in our DFT code (8 atoms): 26 s on 16 vCPUs (Intel Xeon).", "melt and quench of the insulator on the channel with PET-MAD, 10 runs (214 atoms): 796 to 1,332 s each on 16 vCPUs (AMD EPYC, Intel Xeon).", "r²SCAN relaxation of the stack in our DFT code, 10 runs (214 atoms): 146 to 898 s each on 16 vCPUs (AMD EPYC, Intel Xeon).", "melt, quench and vibrations of the glass with PET-MAD, on its energy's gradient, 6 runs (99 atoms): 1,878 to 2,005 s each on 4 vCPUs (Intel Xeon).", "r²SCAN relaxation of the glass in our DFT code, 6 runs (99 atoms): 214 to 676 s each on 16 vCPUs (AMD EPYC).", "levels of the glass in our DFT code, once with HSE06 and twice with dielectric-dependent PBE0, 6 runs (99 atoms): 211 to 441 s each on 16 vCPUs (AMD EPYC, Intel Xeon)."]}